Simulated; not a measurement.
{"formula": "LuInF6", "space_group": "Fm-3m", "property": "spin–orbit splittings at the band edges", "method": {"name": "r²SCAN with spin–orbit coupling", "program": "dft", "known_error": "In our tests on 11 semiconductors with no atom heavier than tellurium, r²SCAN's split-off energies were typically 5% under the measured ones (in Carrier and Wei, arXiv:cond-mat/0403409), while its gaps are usually too narrow, and its spin splittings have had only one test against measurement (Sakano et al., arXiv:1205.3005)."}, "notes": ["The bands, and so the gap, were made self-consistent with spin–orbit coupling, with no atom moved.", "The crystal has an inversion, which with time reversal keeps every level twofold, so no band's spins are split.", "r²SCAN puts lutetium's filled 4f level too high, so it may form the valence top here or mix into it, where a real crystal's doesn't.", "The remaining notes are on the crystal's structure and ground state.", "The gap of a halide in r²SCAN is typically 25 to 35% too narrow, by our tests."], "values": {"r²SCAN_gap_without_the_coupling_eV": 5.73, "r²SCAN_gap_with_the_coupling_eV": 5.13, "valence_top_at": "L", "conduction_bottom_at": "Γ", "valence_spin_splitting_meV": 0, "valence_spin_splitting_coefficient_α_eV_Å": 0, "conduction_spin_splitting_meV": 0, "conduction_spin_splitting_coefficient_α_eV_Å": 0}, "structure": {"cell": {"a": 8.401}, "sites": [["Lu", "4a", 0, 0, 0], ["In", "4b", 0.5, 0.5, 0.5], ["F", "24e", 0.2533, 0, 0]], "relaxed_in": "r²SCAN", "starting_structure": "a calculated one, made by putting other elements into a structure from the Materials Project or the Crystallography Open Database and relaxing it with the learned potential PET-OMat"}, "ground_state": {"method": "r²SCAN", "program": "dft", "energy_above_hull_meV_per_atom": 41, "magnetic_order": "none"}, "notes_on_the_results": {"notes": ["Without the coupling, neither edge is a threefold level that lies clear of the other bands, so no split-off energy is given."]}, "run_times": {"this_property": ["r²SCAN+SOC single point with band energies (8 atoms, 4×4×4 k-mesh, with a search for the band edges over many further k-points): 14 s on 16 vCPUs (Intel Xeon)."]}}